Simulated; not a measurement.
{"formula": "SrAgAu10", "space_group": "Pmmm", "property": "Bader charges", "method": {"name": "r²SCAN, with Bader's analysis of the density", "program": "our DFT code", "known_error": "In our tests on over 100 crystals, our DFT code's and VASP's mean charges of an element differed by 0.01 e in the median, and by about 0.3 e at most, in perchlorates, where our DFT code's match a calculation with all the electrons."}, "notes": ["Sites are numbered by element in the order of the structure's list, and are given only where an element's atoms differ by 0.05 e or more.", "A Bader charge is not an oxidation state: in a salt it's usually smaller, and in an alloy it also counts how the atoms share the space.", "Our own script averages the atoms' charges, and gives any maximum of the density on a bond between two like atoms of a non-metal or metalloid to those atoms.", "Electrons between the atoms, as in an electride, count as an atom's unless the density has a maximum there.", "The values leave out spin–orbit coupling."], "values": {"mean_charges_e": {"Sr": 1.52, "Ag": 0.33, "Au": -0.19}, "charges_of_unlike_sites_e": {"Au1": -0.09, "Au2": -0.26, "Au3": -0.16, "Au4": -0.25, "Au5": -0.17}, "mean_basin_volumes_Å3": {"Sr": 18.9, "Ag": 21.5, "Au": 20.6}}, "structure": {"cell": {"a": 4.642, "b": 5.553, "c": 9.564}, "sites": [["Sr", "1a", 0, 0, 0], ["Ag", "1g", 0, 0.5, 0.5], ["Au", "1d", 0.5, 0, 0.5], ["Au", "1f", 0.5, 0.5, 0], ["Au", "2q", 0, 0, 0.3431], ["Au", "2r", 0, 0.5, 0.1907], ["Au", "4v", 0.5, 0.2471, 0.2485]], "relaxed_in": "r²SCAN", "starting_structure": "a calculated one from the Alexandria database"}, "ground_state": {"method": "r²SCAN", "program": "our DFT code", "energy_above_hull_meV_per_atom": 41, "magnetic_order": "none"}, "run_times": {"this_property": ["Our DFT code, r²SCAN single point with Bader charges (12 atoms, 378 k-points): 24 s on 16 vCPUs (Intel Xeon)."]}}